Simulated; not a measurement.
{"series": "A molecule breaks one of a surface atom's bonds (the etchant: H₂O; the proton's relay: none; the surface: amorphous SiO₂ with 4.1 OH per nm²; the site: 1; the bond: to *O (a back bond); the atom's bonds to the solid: 3)", "what_changes": "the atom's end groups", "about": "These values are gathered from the members' own records, and the series may have further members that aren't given here. A pair of members is compared in the methods that have both. The methods disagree on it if two put it in opposite orders, each by more than any stated margin, and it's otherwise too close to tell if one is within that margin. Signs are counted likewise. A percentage is null where the mean size is within the margin. Agreement between methods doesn't show that they're right.", "quantities": [{"quantity": "the barrier from the lowest earlier minimum on the surface to the saddle, in eV", "methods_and_checks": ["Plane-wave PAW DFT on slabs in the DFT code, with no zero-point terms. A learned potential proposed the structures, r²SCAN+rVV10 converged them, and any other method is a single point on those. Where 17 saddles from the same search were set against experiments, mostly for small molecules on silicon and metals, r²SCAN+rVV10's energy from the gas was off by 0.38 eV on average (70% of their mean size), and too low in 16. Against seven measured activation energies of eliminations from silanes, halodisilanes and germanes in the gas, r²SCAN+rVV10 with zero-point terms was off by 0.18 eV on average (8%), and missed our mark on the changes between like reactions (0.28 eV off, or about 100% of their mean size). On those molecules ωB97M-V (7%) and CCSD(T) (5%) met our marks. The highest step of one atom's removal didn't predict the measured activation energies of eight whole etches of Si and SiO₂, and missed our mark. Three of those, all by halogens or their atoms, had a stage for which no path to a stable product was found, and the other five were off by 0.8 eV on average (about 80%). RPBE has no dispersion term, so can put a state that dispersion binds, as it does a large adsorbed molecule, far too high. The methods' agreement is therefore also counted without it. A value “on a cluster” is a hybrid's on the slab, corrected to the named method on a cluster that is cut from it, and so isn't independent of that hybrid's."], "members": [{"member": "(OH)", "note": "Its own record lists a doubt.", "r²SCAN+rVV10": 1.6, "CCSD(T) on a cluster": 1.73, "HSE06-D3(BJ)": 1.71, "rev-vdW-DF2": 1.57, "RPBE": 1.79, "ωB97M-V": 1.58}, {"member": "F", "note": "Its own record lists a doubt. It counts from a form of the surface 0.13 eV below the prepared one.", "r²SCAN+rVV10": 1.32, "CCSD(T) on a cluster": 1.48, "HSE06-D3(BJ)": 1.28, "rev-vdW-DF2": 1.2, "RPBE": 1.15, "ωB97M-V": 1.37}], "agreement": {"margin": 0.03, "all methods but CCSD(T) on a cluster and RPBE": {"on_each_member's_sign": {"agree": 2, "disagree": 0}, "on_each_pair's_order": {"agree": 1, "disagree": 0}}, "all methods": {"on_each_member's_sign": {"agree": 2, "disagree": 0}, "on_each_pair's_order": {"agree": 1, "disagree": 0}}, "HSE06-D3(BJ) against r²SCAN+rVV10": {"on_each_member's_sign": {"agree": 2, "disagree": 0}, "on_each_pair's_order": {"agree": 1, "disagree": 0}, "mean_difference": 0.035, "mean_absolute_difference_as_percent_of_the_mean_size": 5.1, "mean_absolute_difference_in_changes_between_members_as_percent_of_their_mean_size": 53.6}, "rev-vdW-DF2 against r²SCAN+rVV10": {"on_each_member's_sign": {"agree": 2, "disagree": 0}, "on_each_pair's_order": {"agree": 1, "disagree": 0}, "mean_difference": -0.075, "mean_absolute_difference_as_percent_of_the_mean_size": 5.1, "mean_absolute_difference_in_changes_between_members_as_percent_of_their_mean_size": 32.1}, "ωB97M-V against r²SCAN+rVV10": {"on_each_member's_sign": {"agree": 2, "disagree": 0}, "on_each_pair's_order": {"agree": 1, "disagree": 0}, "mean_difference": 0.015, "mean_absolute_difference_as_percent_of_the_mean_size": 2.4, "mean_absolute_difference_in_changes_between_members_as_percent_of_their_mean_size": 25.0}, "CCSD(T) on a cluster against r²SCAN+rVV10": {"on_each_member's_sign": {"agree": 2, "disagree": 0}, "on_each_pair's_order": {"agree": 1, "disagree": 0}, "mean_difference": 0.145, "mean_absolute_difference_as_percent_of_the_mean_size": 9.9, "mean_absolute_difference_in_changes_between_members_as_percent_of_their_mean_size": 10.7}, "RPBE against r²SCAN+rVV10": {"on_each_member's_sign": {"agree": 2, "disagree": 0}, "on_each_pair's_order": {"agree": 1, "disagree": 0}, "mean_difference": 0.01, "mean_absolute_difference_as_percent_of_the_mean_size": 12.3, "mean_absolute_difference_in_changes_between_members_as_percent_of_their_mean_size": 128.6}}}, {"quantity": "the largest rise on the whole way from the reactants to the products, any desorption included, in eV", "methods_and_checks": ["Plane-wave PAW DFT on slabs in the DFT code, with no zero-point terms. A learned potential proposed the structures, r²SCAN+rVV10 converged them, and any other method is a single point on those. Where 17 saddles from the same search were set against experiments, mostly for small molecules on silicon and metals, r²SCAN+rVV10's energy from the gas was off by 0.38 eV on average (70% of their mean size), and too low in 16. Against seven measured activation energies of eliminations from silanes, halodisilanes and germanes in the gas, r²SCAN+rVV10 with zero-point terms was off by 0.18 eV on average (8%), and missed our mark on the changes between like reactions (0.28 eV off, or about 100% of their mean size). On those molecules ωB97M-V (7%) and CCSD(T) (5%) met our marks. The highest step of one atom's removal didn't predict the measured activation energies of eight whole etches of Si and SiO₂, and missed our mark. Three of those, all by halogens or their atoms, had a stage for which no path to a stable product was found, and the other five were off by 0.8 eV on average (about 80%). RPBE has no dispersion term, so can put a state that dispersion binds, as it does a large adsorbed molecule, far too high. The methods' agreement is therefore also counted without it. A value “on a cluster” is a hybrid's on the slab, corrected to the named method on a cluster that is cut from it, and so isn't independent of that hybrid's."], "members": [{"member": "(OH)", "note": "Its own record lists a doubt.", "r²SCAN+rVV10": 1.6, "CCSD(T) on a cluster": 1.73, "HSE06-D3(BJ)": 1.71, "rev-vdW-DF2": 1.57, "RPBE": 1.79, "ωB97M-V": 1.58}, {"member": "F", "note": "Its own record lists a doubt. It counts from a form of the surface 0.13 eV below the prepared one.", "r²SCAN+rVV10": 1.32, "CCSD(T) on a cluster": 1.48, "HSE06-D3(BJ)": 1.28, "rev-vdW-DF2": 1.2, "RPBE": 1.15, "ωB97M-V": 1.37}], "agreement": {"margin": 0.03, "all methods but CCSD(T) on a cluster and RPBE": {"on_each_member's_sign": {"agree": 2, "disagree": 0}, "on_each_pair's_order": {"agree": 1, "disagree": 0}}, "all methods": {"on_each_member's_sign": {"agree": 2, "disagree": 0}, "on_each_pair's_order": {"agree": 1, "disagree": 0}}, "HSE06-D3(BJ) against r²SCAN+rVV10": {"on_each_member's_sign": {"agree": 2, "disagree": 0}, "on_each_pair's_order": {"agree": 1, "disagree": 0}, "mean_difference": 0.035, "mean_absolute_difference_as_percent_of_the_mean_size": 5.1, "mean_absolute_difference_in_changes_between_members_as_percent_of_their_mean_size": 53.6}, "rev-vdW-DF2 against r²SCAN+rVV10": {"on_each_member's_sign": {"agree": 2, "disagree": 0}, "on_each_pair's_order": {"agree": 1, "disagree": 0}, "mean_difference": -0.075, "mean_absolute_difference_as_percent_of_the_mean_size": 5.1, "mean_absolute_difference_in_changes_between_members_as_percent_of_their_mean_size": 32.1}, "ωB97M-V against r²SCAN+rVV10": {"on_each_member's_sign": {"agree": 2, "disagree": 0}, "on_each_pair's_order": {"agree": 1, "disagree": 0}, "mean_difference": 0.015, "mean_absolute_difference_as_percent_of_the_mean_size": 2.4, "mean_absolute_difference_in_changes_between_members_as_percent_of_their_mean_size": 25.0}, "CCSD(T) on a cluster against r²SCAN+rVV10": {"on_each_member's_sign": {"agree": 2, "disagree": 0}, "on_each_pair's_order": {"agree": 1, "disagree": 0}, "mean_difference": 0.145, "mean_absolute_difference_as_percent_of_the_mean_size": 9.9, "mean_absolute_difference_in_changes_between_members_as_percent_of_their_mean_size": 10.7}, "RPBE against r²SCAN+rVV10": {"on_each_member's_sign": {"agree": 2, "disagree": 0}, "on_each_pair's_order": {"agree": 1, "disagree": 0}, "mean_difference": 0.01, "mean_absolute_difference_as_percent_of_the_mean_size": 12.3, "mean_absolute_difference_in_changes_between_members_as_percent_of_their_mean_size": 128.6}}}, {"quantity": "the saddle's energy from the gas, in eV", "methods_and_checks": ["Plane-wave PAW DFT on slabs in the DFT code, with no zero-point terms. A learned potential proposed the structures, r²SCAN+rVV10 converged them, and any other method is a single point on those. Where 17 saddles from the same search were set against experiments, mostly for small molecules on silicon and metals, r²SCAN+rVV10's energy from the gas was off by 0.38 eV on average (70% of their mean size), and too low in 16. Against seven measured activation energies of eliminations from silanes, halodisilanes and germanes in the gas, r²SCAN+rVV10 with zero-point terms was off by 0.18 eV on average (8%), and missed our mark on the changes between like reactions (0.28 eV off, or about 100% of their mean size). On those molecules ωB97M-V (7%) and CCSD(T) (5%) met our marks. The highest step of one atom's removal didn't predict the measured activation energies of eight whole etches of Si and SiO₂, and missed our mark. Three of those, all by halogens or their atoms, had a stage for which no path to a stable product was found, and the other five were off by 0.8 eV on average (about 80%). RPBE has no dispersion term, so can put a state that dispersion binds, as it does a large adsorbed molecule, far too high. The methods' agreement is therefore also counted without it. A value “on a cluster” is a hybrid's on the slab, corrected to the named method on a cluster that is cut from it, and so isn't independent of that hybrid's."], "members": [{"member": "(OH)", "note": "Its own record lists a doubt.", "r²SCAN+rVV10": 0.85, "CCSD(T) on a cluster": 1.07, "HSE06-D3(BJ)": 0.97, "rev-vdW-DF2": 0.85, "RPBE": 1.34, "ωB97M-V": 0.92}, {"member": "F", "note": "Its own record lists a doubt. It counts from a form of the surface 0.13 eV below the prepared one. ", "r²SCAN+rVV10": 0.62, "CCSD(T) on a cluster": 0.87, "HSE06-D3(BJ)": 0.63, "rev-vdW-DF2": 0.56, "RPBE": 0.87, "ωB97M-V": 0.74}], "agreement": {"margin": 0.03, "all methods but CCSD(T) on a cluster and RPBE": {"on_each_member's_sign": {"agree": 2, "disagree": 0}, "on_each_pair's_order": {"agree": 1, "disagree": 0}}, "all methods": {"on_each_member's_sign": {"agree": 2, "disagree": 0}, "on_each_pair's_order": {"agree": 1, "disagree": 0}}, "HSE06-D3(BJ) against r²SCAN+rVV10": {"on_each_member's_sign": {"agree": 2, "disagree": 0}, "on_each_pair's_order": {"agree": 1, "disagree": 0}, "mean_difference": 0.065, "mean_absolute_difference_as_percent_of_the_mean_size": 8.8, "mean_absolute_difference_in_changes_between_members_as_percent_of_their_mean_size": 47.8}, "rev-vdW-DF2 against r²SCAN+rVV10": {"on_each_member's_sign": {"agree": 2, "disagree": 0}, "on_each_pair's_order": {"agree": 1, "disagree": 0}, "mean_difference": -0.03, "mean_absolute_difference_as_percent_of_the_mean_size": 4.1, "mean_absolute_difference_in_changes_between_members_as_percent_of_their_mean_size": 26.1}, "ωB97M-V against r²SCAN+rVV10": {"on_each_member's_sign": {"agree": 2, "disagree": 0}, "on_each_pair's_order": {"agree": 1, "disagree": 0}, "mean_difference": 0.095, "mean_absolute_difference_as_percent_of_the_mean_size": 12.9, "mean_absolute_difference_in_changes_between_members_as_percent_of_their_mean_size": 21.7}, "CCSD(T) on a cluster against r²SCAN+rVV10": {"on_each_member's_sign": {"agree": 2, "disagree": 0}, "on_each_pair's_order": {"agree": 1, "disagree": 0}, "mean_difference": 0.235, "mean_absolute_difference_as_percent_of_the_mean_size": 32.0, "mean_absolute_difference_in_changes_between_members_as_percent_of_their_mean_size": 13.0}, "RPBE against r²SCAN+rVV10": {"on_each_member's_sign": {"agree": 2, "disagree": 0}, "on_each_pair's_order": {"agree": 1, "disagree": 0}, "mean_difference": 0.37, "mean_absolute_difference_as_percent_of_the_mean_size": 50.3, "mean_absolute_difference_in_changes_between_members_as_percent_of_their_mean_size": 104.3}}}, {"quantity": "the adsorption energy, in eV", "methods_and_checks": ["Plane-wave PAW DFT on slabs in the DFT code, with no zero-point terms. A learned potential proposed the structures, r²SCAN+rVV10 converged them, and any other method is a single point on those. Where 17 saddles from the same search were set against experiments, mostly for small molecules on silicon and metals, r²SCAN+rVV10's energy from the gas was off by 0.38 eV on average (70% of their mean size), and too low in 16. Against seven measured activation energies of eliminations from silanes, halodisilanes and germanes in the gas, r²SCAN+rVV10 with zero-point terms was off by 0.18 eV on average (8%), and missed our mark on the changes between like reactions (0.28 eV off, or about 100% of their mean size). On those molecules ωB97M-V (7%) and CCSD(T) (5%) met our marks. The highest step of one atom's removal didn't predict the measured activation energies of eight whole etches of Si and SiO₂, and missed our mark. Three of those, all by halogens or their atoms, had a stage for which no path to a stable product was found, and the other five were off by 0.8 eV on average (about 80%). RPBE has no dispersion term, so can put a state that dispersion binds, as it does a large adsorbed molecule, far too high. The methods' agreement is therefore also counted without it. A value “on a cluster” is a hybrid's on the slab, corrected to the named method on a cluster that is cut from it, and so isn't independent of that hybrid's."], "members": [{"member": "(OH)", "note": "Its own record lists a doubt.", "r²SCAN+rVV10": -0.75, "CCSD(T) on a cluster": -0.66, "HSE06-D3(BJ)": -0.74, "rev-vdW-DF2": -0.72, "RPBE": -0.44, "ωB97M-V": -0.67}, {"member": "F", "note": "Its own record lists a doubt. It counts from a form of the surface 0.13 eV below the prepared one. ", "r²SCAN+rVV10": -0.7, "CCSD(T) on a cluster": -0.61, "HSE06-D3(BJ)": -0.65, "rev-vdW-DF2": -0.64, "RPBE": -0.28, "ωB97M-V": -0.63}], "agreement": {"margin": 0.03, "all methods but CCSD(T) on a cluster and RPBE": {"on_each_member's_sign": {"agree": 2, "disagree": 0}, "on_each_pair's_order": {"agree": 1, "disagree": 0}}, "all methods": {"on_each_member's_sign": {"agree": 2, "disagree": 0}, "on_each_pair's_order": {"agree": 1, "disagree": 0}}, "HSE06-D3(BJ) against r²SCAN+rVV10": {"on_each_member's_sign": {"agree": 2, "disagree": 0}, "on_each_pair's_order": {"agree": 1, "disagree": 0}, "mean_difference": 0.03, "mean_absolute_difference_as_percent_of_the_mean_size": 4.1, "mean_absolute_difference_in_changes_between_members_as_percent_of_their_mean_size": 80.0}, "rev-vdW-DF2 against r²SCAN+rVV10": {"on_each_member's_sign": {"agree": 2, "disagree": 0}, "on_each_pair's_order": {"agree": 1, "disagree": 0}, "mean_difference": 0.045, "mean_absolute_difference_as_percent_of_the_mean_size": 6.2, "mean_absolute_difference_in_changes_between_members_as_percent_of_their_mean_size": 60.0}, "ωB97M-V against r²SCAN+rVV10": {"on_each_member's_sign": {"agree": 2, "disagree": 0}, "on_each_pair's_order": {"agree": 1, "disagree": 0}, "mean_difference": 0.075, "mean_absolute_difference_as_percent_of_the_mean_size": 10.3, "mean_absolute_difference_in_changes_between_members_as_percent_of_their_mean_size": 20.0}, "CCSD(T) on a cluster against r²SCAN+rVV10": {"on_each_member's_sign": {"agree": 2, "disagree": 0}, "on_each_pair's_order": {"agree": 1, "disagree": 0}, "mean_difference": 0.09, "mean_absolute_difference_as_percent_of_the_mean_size": 12.4, "mean_absolute_difference_in_changes_between_members_as_percent_of_their_mean_size": 0.0}, "RPBE against r²SCAN+rVV10": {"on_each_member's_sign": {"agree": 2, "disagree": 0}, "on_each_pair's_order": {"agree": 1, "disagree": 0}, "mean_difference": 0.365, "mean_absolute_difference_as_percent_of_the_mean_size": 50.3, "mean_absolute_difference_in_changes_between_members_as_percent_of_their_mean_size": 220.0}}}, {"quantity": "the reaction energy, in eV", "methods_and_checks": ["Plane-wave PAW DFT on slabs in the DFT code, with no zero-point terms. A learned potential proposed the structures, r²SCAN+rVV10 converged them, and any other method is a single point on those. Where 17 saddles from the same search were set against experiments, mostly for small molecules on silicon and metals, r²SCAN+rVV10's energy from the gas was off by 0.38 eV on average (70% of their mean size), and too low in 16. Against seven measured activation energies of eliminations from silanes, halodisilanes and germanes in the gas, r²SCAN+rVV10 with zero-point terms was off by 0.18 eV on average (8%), and missed our mark on the changes between like reactions (0.28 eV off, or about 100% of their mean size). On those molecules ωB97M-V (7%) and CCSD(T) (5%) met our marks. The highest step of one atom's removal didn't predict the measured activation energies of eight whole etches of Si and SiO₂, and missed our mark. Three of those, all by halogens or their atoms, had a stage for which no path to a stable product was found, and the other five were off by 0.8 eV on average (about 80%). RPBE has no dispersion term, so can put a state that dispersion binds, as it does a large adsorbed molecule, far too high. The methods' agreement is therefore also counted without it. A value “on a cluster” is a hybrid's on the slab, corrected to the named method on a cluster that is cut from it, and so isn't independent of that hybrid's."], "members": [{"member": "(OH)", "note": "Its own record lists a doubt. It's to the lowest product found. The path's own is -1.12 eV in r²SCAN+rVV10.", "r²SCAN+rVV10": -1.27, "CCSD(T) on a cluster": -1.19, "HSE06-D3(BJ)": -1.26, "rev-vdW-DF2": -1.22, "RPBE": -1.04, "ωB97M-V": -1.23}, {"member": "F", "note": "Its own record lists a doubt. It's to the lowest product found. The path's own is -1.38 eV in r²SCAN+rVV10, from a higher form of the surface. This value counts from a form of the surface 0.24 eV below the prepared one in r²SCAN+rVV10. ", "r²SCAN+rVV10": -1.32, "CCSD(T) on a cluster": -1.21, "HSE06-D3(BJ)": -1.32, "rev-vdW-DF2": -1.28, "RPBE": -1.1, "ωB97M-V": -1.25}], "agreement": {"margin": 0.03, "all methods but CCSD(T) on a cluster and RPBE": {"on_each_member's_sign": {"agree": 2, "disagree": 0}, "on_each_pair's_order": {"agree": 0, "disagree": 0, "too_close_to_tell": 1}}, "all methods": {"on_each_member's_sign": {"agree": 2, "disagree": 0}, "on_each_pair's_order": {"agree": 0, "disagree": 0, "too_close_to_tell": 1}}, "HSE06-D3(BJ) against r²SCAN+rVV10": {"on_each_member's_sign": {"agree": 2, "disagree": 0}, "on_each_pair's_order": {"agree": 1, "disagree": 0}, "mean_difference": 0.005, "mean_absolute_difference_as_percent_of_the_mean_size": 0.4, "mean_absolute_difference_in_changes_between_members_as_percent_of_their_mean_size": 20.0}, "rev-vdW-DF2 against r²SCAN+rVV10": {"on_each_member's_sign": {"agree": 2, "disagree": 0}, "on_each_pair's_order": {"agree": 1, "disagree": 0}, "mean_difference": 0.045, "mean_absolute_difference_as_percent_of_the_mean_size": 3.5, "mean_absolute_difference_in_changes_between_members_as_percent_of_their_mean_size": 20.0}, "ωB97M-V against r²SCAN+rVV10": {"on_each_member's_sign": {"agree": 2, "disagree": 0}, "on_each_pair's_order": {"agree": 0, "disagree": 0, "too_close_to_tell": 1}, "mean_difference": 0.055, "mean_absolute_difference_as_percent_of_the_mean_size": 4.2, "mean_absolute_difference_in_changes_between_members_as_percent_of_their_mean_size": 60.0}, "CCSD(T) on a cluster against r²SCAN+rVV10": {"on_each_member's_sign": {"agree": 2, "disagree": 0}, "on_each_pair's_order": {"agree": 0, "disagree": 0, "too_close_to_tell": 1}, "mean_difference": 0.095, "mean_absolute_difference_as_percent_of_the_mean_size": 7.3, "mean_absolute_difference_in_changes_between_members_as_percent_of_their_mean_size": 60.0}, "RPBE against r²SCAN+rVV10": {"on_each_member's_sign": {"agree": 2, "disagree": 0}, "on_each_pair's_order": {"agree": 1, "disagree": 0}, "mean_difference": 0.225, "mean_absolute_difference_as_percent_of_the_mean_size": 17.4, "mean_absolute_difference_in_changes_between_members_as_percent_of_their_mean_size": 20.0}}}]}